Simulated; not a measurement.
{"formula": "YS", "space_group": "Fm-3m", "property": "the elastic constants, and the bulk, shear and Young's moduli", "method": {"name": "small strains, starting from the crystal as relaxed in SCAN", "program": "VASP 6.6.1", "run_in": "SCAN", "as_run": ["VASP strained the relaxed crystal, in SCAN."], "in_general": "The cell is strained slightly along each independent direction, its atoms are relaxed, and the elastic constants are read from the stresses, in the ground state's own method and magnetic order. The moduli are Hill's means for a dense polycrystal at 0 K. They say how a perfect crystal gives at first, and nothing of when it yields or breaks. Our DFT code, VASP or ABINIT gives the forces and stresses, and our own scripts fit the constants to them. Outside our DFT code they also relax the atoms, and they correct VASP's stress for its cutoff."}, "notes": ["VASP strained the relaxed crystal, in SCAN."], "caution": "Some of these results are doubtful; see the notes after them.", "values": {"bulk_modulus_in_GPa": 101, "shear_modulus_in_GPa": 47, "Young's_modulus_in_GPa": 123}, "structure": {"cell": {"a": 5.524}, "sites": [["Y", "4a", 0, 0, 0], ["S", "4b", 0.5, 0.5, 0.5]], "relaxed_in": "SCAN", "starting_structure": "a measured one from the Crystallography Open Database"}, "notes_on_the_results": {"notes": ["Elastic constants in GPa (atoms relaxed under strains of about 2%): C₁₁ = 244, C₁₂ = 29.3, C₄₄ = 25.3.", "A polycrystal, by Hill's mean: bulk modulus 101 GPa, shear modulus 47.3 GPa, Young's modulus 123 GPa, Poisson's ratio 0.30. The crystal is so anisotropic that the mean is only a rough guide, since Reuss's and Voigt's bounds put the shear modulus between 36.5 and 58.2 GPa."]}, "run_times": {"this_calculation": ["The learned potential PET-OMat, finite-difference Hessian to precondition DFT's relaxation, 2 runs (2 atoms): 1 s each on 4 vCPUs (Intel Xeon).", "VASP, SCAN relaxation in a fixed cell for the elastic constants, 2 runs (2 atoms, 21×21×21 k-mesh, 1 step): 2.9 to 4.2 min each on 16 vCPUs.", "Together these used 1.9 vCPU-hours."]}}